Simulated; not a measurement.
{"formula": "CrOCl", "space_group": "Pmmn", "property": "relaxed structure and ground state", "method": {"name": "PBE0", "program": "dft", "in_general": "The crystal is relaxed with density functional theory in a plane-wave PAW code, using PBE0, a hybrid functional with a quarter of exact exchange, with spin. DFT starts from a learned potential's guess (PET-MAD or PET-OMat) where that lies near the starting structure, and from the starting structure too where the guess goes far. A few collinear magnetic orders are tried wherever a moment survives, and the relaxation keeps the starting symmetry unless such an order lowers it. All this is at 0 K, for perfectly ordered crystals, without zero-point energy, spin–orbit coupling, a Hubbard U or long-range dispersion forces. Here r²SCAN relaxes each crystal first and searches its magnetic orders. PBE0 then relaxes it again on a coarser k-mesh, and its energy is corrected to the usual mesh by the change that r²SCAN shows between the two. In HSE06, where we tested it, that leaves an error of about 2 meV per atom in an insulator, and up to 20 in a metal. Where both functionals give a crystal no moments and a gap of over 0.15 eV, and r²SCAN shows that the coarser mesh displaces its structure, that is corrected in the same way."}, "structure": {"origin_choice": 2, "cell": {"a": 3.188, "b": 3.86, "c": 8.718}, "sites": [["Cr", "2a", 0.25, 0.25, 0.0957], ["O", "2b", 0.25, 0.75, 0.0468], ["Cl", "2b", 0.25, 0.75, 0.7104]], "relaxed_in": "PBE0", "starting_structure": "a calculated one from the Materials Project", "before_relaxation": {"space_group": "Pmmn", "origin_choice": 2, "cell": {"a": 3.19, "b": 3.867, "c": 7.952}, "sites": [["Cr", "2a", 0.25, 0.25, 0.106], ["O", "2b", 0.25, 0.75, 0.0522], ["Cl", "2b", 0.25, 0.75, 0.6814]]}}, "values": {"volume_Å3_per_atom": 17.88, "density_g_per_cm3": 3.2, "formation_energy_eV_per_atom": -1.948, "band_gap_eV": 4.19, "least_direct_gap_eV": 4.37, "magnetic_order": "ferromagnetic", "net_spin_moment_μB_per_formula_unit": 3.0, "largest_atomic_spin_moment_μB": 2.47}, "notes_on_the_results": {"notes": ["Relaxed CrOCl: space group Pmmn, 6 atoms in the primitive cell, 17.88 Å³ per atom, 3.20 g/cm³", "Neighbours: Cr has 4 O (2 at 1.98 and 2 at 2.02 Å) and 2 Cl at 2.32 Å [CrO₄Cl₂ octahedron, angles 82 to 104°]. O has 4 Cr (2 at 1.98 and 2 at 2.02 Å). Cl has 2 Cr at 2.32 Å (87° apart). The shortest Cr–Cr distance is 3.01 Å.", "The strongest bonds, judged by their lengths, form layers, and the shortest contact between those is Cl–Cl at 4.44 Å.", "Formation energy: −1.948 eV per atom, from antiferromagnetic bcc Cr (space group Im-3m), O₂ molecules and Cl₂ molecules.", "Magnetism: undecided, since PBE0 can't rank its best parallel and opposed orders. The results here are for the one that is ferromagnetic, with a net moment of 3.00 μB per formula unit (μ₀M = 0.652 T). The pairs that O bridges at over 140° are Cr–O–Cr at 3.86 Å (155°). The moments within atomic spheres, whose radii are about 0.4 of each atom's shortest bond and so grow with it, are Cr 2.47 μB. r²SCAN searched the magnetic orders from ten collinear starts, and its best with opposed spins was then relaxed in PBE0, as were parallel spins. In PBE0 it lies 0.6 meV per Cr below them, give or take 12 on these k-meshes, which is too little to rank them. So that difference isn't given as the energy between orders. In r²SCAN itself, the best order with opposed spins lies within 0.1 meV per Cr of parallel spins.", "r²SCAN had relaxed the crystal to 16.48 Å³ per atom.", "Band gap (PBE0): 4.19 eV, indirect, from the zone-boundary point k = (0, 0, 0.5) to a point near k = (0.3, 0, 0.49). Both edges belong to the majority spin. The least direct gap within one spin is 4.37 eV, at the zone-boundary point k = (0, 0, 0.5). On this structure r²SCAN's gap is 1.63 eV, and its least direct gap within one spin is 1.77 eV. Here k is in the reciprocal axes of the conventional cell."]}, "run_times": {"this_calculation": ["r²SCAN single point, 15 runs: from 3 s (6 atoms, 60 k-points, light settings) to 9 s (6 atoms, 336 k-points, spin-polarised) on 4 vCPUs (AMD EPYC), summing to 83 s.", "r²SCAN single point (12 atoms, 200 k-points, spin-polarised): 6 s on 16 vCPUs (AMD EPYC).", "r²SCAN relaxation (6 atoms, 80 k-points, spin-polarised, 8 steps): 10 s on 4 vCPUs (AMD EPYC).", "r²SCAN relaxation, 5 runs (spin-polarised): from 4 s (6 atoms, 448 k-points, 2 steps) to 11 s (24 atoms, 24 k-points, 7 steps) on 16 vCPUs (AMD EPYC), summing to 38 s.", "PBE0 single point, 2 runs (spin-polarised): 9 s (6 atoms, 72 k-points) and 27 s (12 atoms, 36 k-points) on 16 vCPUs (AMD EPYC).", "PBEsol+U single point, 2 runs (spin-polarised): 4 s (6 atoms, 30 k-points) and 5 s (12 atoms, 18 k-points) on 4 vCPUs (AMD EPYC).", "PBE0 single point, 2 runs (spin-polarised): 57 s (6 atoms, 72 k-points) and 95 s (12 atoms, 36 k-points) on 16 vCPUs (AMD EPYC).", "PBE0 relaxation, 4 runs (spin-polarised): from 17 s (12 atoms, 30 k-points, 2 steps) to 92 s (6 atoms, 72 k-points, 11 steps) on 16 vCPUs (AMD EPYC), summing to 3.5 min.", "r²SCAN single point with band energies (6 atoms, 336 k-points, bands at 122 k-points, spin-polarised): 5 s on 16 vCPUs (AMD EPYC).", "r²SCAN single point with band energies, 2 runs (6 atoms, 336 k-points, spin-polarised): 9 s (bands at 17 k-points) and 14 s (bands at 22 k-points) on 4 vCPUs (AMD EPYC).", "PBE0 single point with band energies (6 atoms, 64 k-points, bands at 2 k-points, spin-polarised): 13 s on 16 vCPUs (AMD EPYC).", "Together these used 2.2 vCPU-hours."]}}